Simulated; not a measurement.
{"step": "SiH2I2* → SiH2I* + I*", "covered_by": "Cl*, 14 in the cell, or 9.1 a nm²", "face": "NbSi₂(10-12)", "about": "Part of a network of reactions for the thermal atomic layer deposition of NbSi2 on itself. The slab was cut from the crystal at rev-vdW-DF2's lattice (a = 4.810, c = 6.607 Å), and is 7.6 Å thick, with its lowest 52% of atoms held and Si outermost. In rev-vdW-DF2 it had the lowest surface energy, by only 1 to 3%, of 24 endings of 6 low-index faces that aren't polar, each in its smallest cell, at chemical potentials midway between those of the film's equilibria with its two neighbouring solids. In rev-vdW-DF2's tests of this slab with Cl, CO and an adatom, a finer k-mesh than the energies' moved an energy of adsorption by up to 0.006 eV (0.5%), a wider cell (where the site was the same) by 0.01 eV (1.0%), and more held layers by 0.03 eV (2.5%), where the percentages are of those energies' mean size.", "method": "Plane-wave PAW DFT in our DFT code. rev-vdW-DF2 made the structures and vibrations, from starts that learned potentials proposed, and r²SCAN+rVV10, optB88-vdW and RPBE are single points on those structures. optB88-vdW is close kin to rev-vdW-DF2, so their agreement shows little. RPBE has no dispersion, so it binds large fragments too weakly, to the slab and to each other. A star marks what is adsorbed. Energies are electronic, with no zero-point energy unless they say so. PET-MAD ran with D3 dispersion. The slab is Nb27Si60, with its lowest 45 atoms held, in a cell of 1.53 nm² by 27.5 Å, with a dipole correction. Its k-mesh is 2×2 shifted for structures and 3×3 shifted for energies, which are extrapolated from a Gaussian smearing of 0.2 eV. Each energy had a search for lower electronic states. rev-vdW-DF2's also tested for a magnet, and the other methods have spin only where it found one. In a bond or a structure the slab's atoms are marked (s) and the layer's (l), and z is from the slab's highest atom under the layer alone. Atoms count as bonded within 1.22 times the sum of their covalent radii plus 0.1 Å, and hollows of different stacking aren't told apart. Wavenumbers are with the slab held still, so by the reduced mass the stretch of a bond to one of its atoms is too low, by up to about half where that atom is much the lighter. The layer is held still too, so the stretch of a heavy atom's bond to one of its light atoms can be several times too low. The layer's copies are spectators, and whatever the equation names is added to them. Every structure has that same count, which stay whole on the slab but are arranged anew, and its energy is taken against the layer alone, as its own search arranged it, which needn't be the lowest way. What is added can squeeze the spectators into the rest of a small cell, which can cost more than on a wide face at this coverage. Only a metal atom that is added, bare or in a complex, may bond to spectators, and not if one of its ligands is their like. Any other bond to one counts as another species, and so as another step. Whether such a layer would form, or last at a process's temperature, isn't tested here. Each reactant and product is at its lowest found, in a cell of its own with the whole layer. But SiH2I2* was sought by landing the free molecule, so a lower form may lie behind a barrier. A path may pass through such a form, and the values still count from the given one.", "the_layer_alone_in_rev-vdW-DF2": {"copies_by_their_bonds": {"Cl to 1 Nb and 1 Si": 9, "Cl to 1 Si": 4, "Cl to 2 Nb": 1}, "it_rebuilds_the_face": "It moves atoms of the slab by up to about 1.6 Å."}, "search": "The learned potential PET-MAD began 18 scans and 40 guesses with the bonds half made, tried tops in 112 further arrangements of the spectators, and refined the lowest. DFT tried 2 of its lowest paths, and a lower one may exist. Moves between sites, of the spectators too, are taken to be faster than the step.", "known_errors": ["Against 15 barriers of small molecules on Ru, Rh, Ir and NiAl, derived from measurements (three are those of functionals that match molecular beams, one of them RPBE), the mean absolute error was 0.41 eV (46% of the mean size) in rev-vdW-DF2, 0.50 (55%) in r²SCAN+rVV10, 0.35 (39%) in optB88-vdW and 0.16 (18%) in RPBE. On average rev-vdW-DF2 put the 7 from the gas 0.56 eV (77%) too low, the 5 splittings on the surface 0.29 eV (31%) too low and the 3 recombinations 0.28 eV (22%) too high. In rev-vdW-DF2, 29 differences between them of over 0.2 eV (0.87 on average) were 58% off, and 86% had the right sign. So rev-vdW-DF2 missed our pass mark (0.2 eV and 25%, with differences under 50% off and 85% right in sign). RPBE met it. Trends between faces are barely tested. No measured case had a halogen, a precursor or a large ligand, or was on Mo or a silicide.", "That check is of clean faces. Among spectators only two values were checked, water's binding among O on Ru and CO's barrier to burning among O on Rh (with 0.44 of a layer, against the measured 0.5), and the mean absolute error was 0.18 eV (20% of the mean size) in rev-vdW-DF2, 0.33 (37%) in r²SCAN+rVV10, 0.18 (21%) in optB88-vdW and 0.27 (30%) in RPBE. These are too few for a pass.", "A lower arrangement may exist. A fragment that is no step's reactant has seldom had such a start.", "Of 161 random states and tops on covered faces, a search twice as long from another seed found one lower by over 0.1 eV for 29 (18%), by 1.12 eV at most, and only a higher one for 25. It found one for 1 of the 2 that had none.", "In 14 random cases with no spin in the narrower cells, VASP's r²SCAN+rVV10 gave the saddles' heights over their two ends within 0.008 eV of this program's on average (1.0% of their mean size), and 0.04 eV at worst."], "outcome": "The top is a saddle that was converged on DFT's forces, with a negative curvature along its mode. DFT relaxations from its two sides gave the structures before and after it. Those could stop at 0.05 eV/Å, so either may be a shelf and no true minimum.", "top_above_the_reactants_eV": {"covered": {"r²SCAN+rVV10": 3.19, "optB88-vdW": 2.79, "RPBE": 4.03}, "clean": {"rev-vdW-DF2": 0.02, "r²SCAN+rVV10": 0.0, "optB88-vdW": 0.02, "RPBE": 0.06}}, "top_above_the_free_molecule_eV": {"covered": {"r²SCAN+rVV10": 2.8, "optB88-vdW": 2.28, "RPBE": 4.31, "signs": "agree"}, "clean": {"rev-vdW-DF2": -1.55, "r²SCAN+rVV10": -1.6, "optB88-vdW": -1.48, "RPBE": -0.3}}, "top_above_the_products_eV": {"covered": {"r²SCAN+rVV10": 2.83, "optB88-vdW": 2.59, "RPBE": 2.69}, "clean": {"rev-vdW-DF2": 0.84, "r²SCAN+rVV10": 0.86, "optB88-vdW": 0.71, "RPBE": 0.87}}, "reaction_energy_eV": {"covered": {"rev-vdW-DF2": 0.19, "r²SCAN+rVV10": 0.36, "optB88-vdW": 0.2, "RPBE": 1.35, "range": "1.16 eV, 221% of their mean size (0.17 eV without RPBE)", "signs": "agree"}, "clean": {"rev-vdW-DF2": -0.83, "r²SCAN+rVV10": -0.85, "optB88-vdW": -0.69, "RPBE": -0.81}}, "rise_of_the_top_from_the_clean_face_eV": {"r²SCAN+rVV10": 4.4, "optB88-vdW": 3.76, "RPBE": 4.61, "signs": "agree"}, "rates": {"about": "By transition-state theory, at kT/h over the highest in free energy of the top and the two sides, with no tunnelling, diffusion or count of equivalent paths. Where two fragments meet, a constant is per site, and is to be multiplied by both coverages. The adsorbate's atoms vibrate harmonically on a rigid slab, with imaginary modes and those under 50 cm⁻¹ raised to that, which understates the entropy of what is loosely bound. They leave out the layer's own vibrations and the entropy of its arrangements.", "°C": [200, 300, 400], "forward": {"rev-vdW-DF2_zero_point_change_to_the_top_eV": -0.03, "rev-vdW-DF2_prefactor_over_the_top_at_300_°C_per_s": "7.9e+11", "log10_rate_constant_per_s": {"rev-vdW-DF2": [-16.7, -11.7, -8.1], "r²SCAN+rVV10": [-21.7, -15.9, -11.7], "optB88-vdW": [-17.6, -12.4, -8.8], "RPBE": [-30.8, -23.3, -18.0], "range": [14.1, 11.6, 9.9], "range_without_RPBE": [5.0, 4.2, 3.6]}}, "backward": {"rev-vdW-DF2_zero_point_change_to_the_top_eV": -0.02, "rev-vdW-DF2_prefactor_over_the_top_at_300_°C_per_s": "4.0e+12", "log10_rate_constant_per_s": {"rev-vdW-DF2": [-14.0, -9.3, -6.1], "r²SCAN+rVV10": [-17.3, -12.1, -8.4], "optB88-vdW": [-14.8, -10.0, -6.6], "RPBE": [-15.8, -10.8, -7.3], "range": [3.3, 2.8, 2.3], "range_without_RPBE": [3.3, 2.8, 2.3]}}, "from_the_gas": {"about": "Of an ideal gas that is trapped at every collision, and then either leaves or takes this step, on 15 sites a nm². It assumes a free way to where the path begins, which may be a ready hole in the layer, so the real chance may be orders of magnitude lower.", "collisions_per_site_and_s_at_10_Pa": [4800.0, 4400.0, 4000.0], "log10_chance_per_collision_if_the_way_in_is_free": {"rev-vdW-DF2": [-30.3, -25.8, -22.6], "r²SCAN+rVV10": [-35.3, -29.9, -26.1], "optB88-vdW": [-29.7, -25.3, -22.2], "RPBE": [-51.4, -43.2, -37.4], "range": [21.7, 17.9, 15.2], "range_without_RPBE": [5.6, 4.6, 3.9]}}}, "in_rev-vdW-DF2": {"apart": {"SiH2I2*": "it lies clear of the slab", "I*": "I to 2 Nb and 2 Si", "SiH2I*": "Si to 1 Si"}, "along_the_path": {"before": {"eV_against_the_top_on_the_structures_mesh": -1.61, "parting_I1–Si2_Å": 2.46, "bonded": "no bond to the slab"}, "top": {"eV_against_the_top_on_the_structures_mesh": 0.0, "parting_I1–Si2_Å": 2.88, "bonded": "I to 1 Nb and 1 Si; Si to 1 Si"}, "after": {"eV_against_the_top_on_the_structures_mesh": -0.8, "parting_I1–Si2_Å": 4.62, "bonded": "I to 1 Nb and 1 Si; Si to 1 Si"}}, "at_the_top": {"bonds_to_the_slab_Å": {"I1–Si(s)": [3.03], "I1–Nb(s)": [3.05], "Si2–Si(s)": [2.68]}, "own_bonds_Å": {"I1–Si2": 2.88, "Si2–H3": 1.49, "Si2–H4": 1.49}, "bader_charge_e": -0.02, "bader_charges_e": {"I1": -0.24, "Si2": 1.86, "H3": -0.61, "H4": -0.6, "I5": -0.43}, "work_function_eV": {"the_layer_alone": 5.21, "with_it": 5.63}, "wavenumbers_cm-1": "47i 28 34 88 94 103 115 143 281 407 669 762 797 2113 2160", "to_the_nearest_spectators_Å": ["H4–Cl(l) 2.77", "H3–Cl(l) 2.90", "Si2–Cl(l) 3.00"], "structure_Å": "I1 0.00 0.00 1.19; Si2 0.31 -2.80 1.78; H3 1.25 -3.97 1.72; H4 -1.11 -3.20 2.00; I5 0.95 -2.00 4.09; Nb(s) 0.40 0.58 -1.78; Si(s) -1.96 -0.33 -1.10; Si(s) -0.37 -3.49 -0.72; Cl(l) -2.86 -4.65 0.42; Cl(l) 2.53 -6.57 1.66; Cl(l) 2.94 -1.63 0.93"}}, "notes": ["SiH2I2* is bound differently on the clean face (I to 2 Nb and 1 Si; Si to 1 Si; I to 1 Nb), so the two faces' values are of unlike states.", "In RPBE the reactant lies above the free molecule at this structure, so barriers and rates from that state mean little there."], "doubts": ["Some of these results are doubtful; see the notes after them."], "notes_on_the_results": {"doubts": ["SiH2I2*, with the layer, moves an atom of the slab by about 1.38 Å, so it doesn't simply lie on the face as that was cut.", "On PET-MAD 13 of 112 starts of SiH2I2* broke up, so it may split where it reaches the slab, as most of those starts put it in a ready hole in the layer. Its state is only the lowest that stayed whole.", "In rev-vdW-DF2 3 of 5 starts of SiH2I2* on the clean face didn't stay as they were. The lowest of those became SiHI* + H* + I*, 0.62 eV below the given state, which may be short-lived.", "On PET-MAD 29 of 112 starts of SiH2I2* on the clean face broke up, so it may split as it lands. Its state is only the lowest that stayed whole.", "I*, with the layer, moves an atom of the slab by about 1.57 Å, so it doesn't simply lie on the face as that was cut.", "SiH2I*, with the layer, moves an atom of the slab by about 1.54 Å, so it doesn't simply lie on the face as that was cut.", "SiH2I* on the clean face is 0.26 eV higher in rev-vdW-DF2 in the lowest pose found with no bond past the usual limit.", "The top, with the layer, moves an atom of the slab by about 1.86 Å, so it doesn't simply lie on the face as that was cut."]}, "run_times": ["a search for a fragment's layers with the learned potential PET-MAD (107 atoms): 3,596 s on 16 vCPUs (AMD EPYC).", "anneals by molecular dynamics, and relaxations with a learned potential, and not DFT (101 atoms): 86 s on one shared H100.", "relaxations with a learned potential, and not DFT (101 atoms): 1 s on one shared H100.", "rev-vdW-DF2 relaxation of a slab in our DFT code, 5 runs (101 atoms): 80 to 341 s each on 16 vCPUs (AMD EPYC).", "rev-vdW-DF2 single point on a slab in our DFT code, with a search for lower electronic states, 4 runs (101 to 106 atoms): 29 to 909 s each on 16 vCPUs (AMD EPYC, Intel Xeon).", "a search for a fragment's poses with the learned potential PET-MAD (92 atoms): 843 s on 16 vCPUs (AMD EPYC).", "a search for a step's saddles with the learned potential PET-MAD, 2 runs (92 to 106 atoms): 706 to 3,801 s each on 16 vCPUs (AMD EPYC, Intel Xeon).", "a search for a fragment's poses among spectators with the learned potential PET-MAD (106 atoms): 695 s on 16 vCPUs (AMD EPYC).", "rev-vdW-DF2 search for a saddle and its ends in our DFT code, with the learned potential PET-MAD choosing the steps (106 atoms): 1,934 s on 16 vCPUs (Intel Xeon).", "r²SCAN+rVV10 single point on a slab in our DFT code, with a search for lower electronic states, 2 runs (101 to 106 atoms): 157 to 252 s each on 16 vCPUs (AMD EPYC).", "optB88-vdW single point on a slab in our DFT code, with a search for lower electronic states, 2 runs (101 to 106 atoms): 196 to 201 s each on 16 vCPUs (Intel Xeon).", "RPBE single point on a slab in our DFT code, with a search for lower electronic states, 2 runs (101 to 106 atoms): 46 to 96 s each on 16 vCPUs (AMD EPYC, Intel Xeon).", "rev-vdW-DF2 force constants of an adsorbate by finite differences in our DFT code (106 atoms): 482 s on 16 vCPUs (AMD EPYC)."]}